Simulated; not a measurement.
{"step": "O–H → H on another O, sought towards the channel's middle, in a cell of charge +1", "site": "one of the stack's own O atoms", "place": "1.2 Å into the amorphous Al₂O₃ from interface 1, amorphous InGa₃Zn₂O₈ under amorphous Al₂O₃", "stack": "amorphous Al₂O₃ on amorphous InGa₃Zn₂O₈", "series": ["a proton's hop in amorphous Al₂O₃, towards the channel's middle, in a stack of amorphous Al₂O₃ on amorphous InGa₃Zn₂O₈, by its depth at interface 1, amorphous InGa₃Zn₂O₈ under amorphous Al₂O₃"], "model": "The clean cell has 270 atoms and is 11.0 × 11.0 Å in the plane. It repeats 14 Å of amorphous InGa₃Zn₂O₈ and 11 Å of amorphous Al₂O₃, with no vacuum. The periodic stack has 14 Å of amorphous InGa₃Zn₂O₈ and 11 Å of amorphous Al₂O₃, with two abrupt interfaces and no hydrogen. Both glasses were melted and quenched together, with walls to keep their cations from mixing, on the learned potential NEP89, and then annealed on the learned potential PET-MAD, while a restraint kept the layers from polarising along the normal. This one was chosen from 8 that r²SCAN relaxed, by their energies, gaps, built-in fields and odd coordinations. It was quenched as InGaZnO₄, and Ga then replaced half of the In, evenly in depth and on the sites with fewer neighbours. r²SCAN aged it by keeping whichever of 1022 local disturbances lowered it, and relaxed its atoms and its period at a fixed area. The glass rearranged on that replacement, with atoms moving by up to 2.2 Å, so a site may have other neighbours than in the InGaZnO₄ stack. It is one model of many possible local structures.", "method": "Plane-wave PAW DFT in our DFT code, with waves that fade out about a cutoff of 510 eV and end at 561, the one k-point (¼, ¼, ¼) and 0.01 eV of Gaussian smearing. A model of springs sketched routes for this step, with its possible partners and the sides from which they meet. A learned potential followed those, and proposed 3 routes. The meta-GGA r²SCAN took a single point at each one's top, and relaxed the ends of each, with all atoms free in a fixed lattice. It ran a climbing-image nudged elastic band of five inner images on 2 of them, and the one with about the lowest top is given, with a preference for the named bonds and for low ends. The screened hybrid HSE06 then relaxed that route's ends and band again. The values in the double range-separated hybrid HISS are single points on HSE06's structures. A charge's periodic images are removed by this study's own solution of Komsa and Pasquarello's model for layered dielectrics. A band edge is the bulk's in the same functional, lined up by the potential in its layer. Every functional's start, top and end were solved with a search for lower electronic states. This is one step at one site of one model, and another mechanism can be lower. The energies have no vibrations, tunnelling or temperature.", "known_errors": "Against 10 measured activation energies of H₂'s reaction with dangling bonds and of the H's loss, with zero-point terms, HSE06 was 0.35 eV off on average (16% of their size). That missed our marks, but beat predicting no change between like cases. The others' mean misses were: HISS 0.36 eV (17%), r²SCAN 0.39 eV (18%). At the Si and Ge of a channel, its barriers counted from H₂ in the gas were on average 0.33 eV too low (21%), and its energies to free an H atom 0.48 eV too high (18%). Some of the measured barriers count from H₂ dissolved in the oxide, which could move that first error by 0.1 eV (6%) either way. Those are all in Si, SiGe, SiC or SiO₂, and no other material's, passivant's or step's energy was checked. In 162 cases drawn at random, a wider search from another seed found a top over 0.1 eV lower in r²SCAN for 11, by up to 1.05 eV (65% of its barrier). In 124 cases, VASP's r²SCAN barrier on the same structures differed by 0.01 eV on average (0.9%).", "notes": ["In r²SCAN another route's start, with the reactants placed otherwise, lies 0.13 eV under this one's, so the barrier from there is that much higher.", "In r²SCAN another route's end, with the products placed otherwise, lies 0.97 eV under this one's, so the barrier from there is that much higher."], "conventions": "The reaction energy is the end's less the start's. Each is this route's own local minimum, with the reactants or the products side by side, and their lowest form can lie well under it. Atoms keep their numbers in the clean stack, but for added ones and the site's own H, which follow those, and z runs across the layers. Each near atom is given in one periodic image, so a bond may cross the cell's edge. An IAO charge is an atom's charge in our DFT code's intrinsic atomic orbitals. This thin cell's gap is wider than the bulk's, so it can hold a carrier on atoms that it would leave in a thick layer.", "bonds_in_HSE06": {"broken": ["O101–H271"], "formed": ["O216–H271"]}, "barrier_eV": {"HSE06": 0.36, "HISS": 0.42, "r²SCAN": 0.35}, "reverse_barrier_eV": {"HSE06": 0.95, "HISS": 0.97, "r²SCAN": 0.94}, "reaction_energy_eV": {"HSE06": -0.59, "HISS": -0.56, "r²SCAN": -0.59}, "agreement_of_the_functionals": {"spread_of_the_barrier": "0.07 eV, or 19% of HSE06's barrier", "all_give_the_reaction_energy_one_sign": true}, "paths": {"HSE06": {"distance_along_it_angstrom": [0.0, 0.67, 1.33, 2.02, 2.85, 3.65, 4.38], "uncorrected_energy_eV": [0.0, 0.19, 0.36, -0.01, -0.41, -0.47, -0.59], "lengths_angstrom": {"O101–H271": [0.99, 0.98, 1.01, 1.4, 1.71, 2.16, 2.39], "O216–H271": [2.57, 2.1, 1.57, 1.03, 0.97, 0.98, 0.99]}}, "r²SCAN": {"distance_along_it_angstrom": [0.0, 0.66, 1.38, 2.05, 2.73, 3.46, 4.21], "uncorrected_energy_eV": [0.0, 0.18, 0.35, 0.0, -0.37, -0.45, -0.58], "lengths_angstrom": {"O101–H271": [0.99, 0.98, 1.02, 1.41, 1.68, 2.11, 2.4], "O216–H271": [2.58, 2.12, 1.54, 1.04, 0.98, 0.98, 0.99]}}}, "hydrogen's_vibrations_in_r²SCAN": {"moving_atoms_with_all_others_held": ["H271"], "harmonic_modes_per_cm": {"start": [941, 1116, 3222], "top": [669, 1489, 2610], "end": [1061, 1237, 3072]}, "note": "The top's unstable mode needs atoms that are held here, so it isn't among these, and the top's zero-point term keeps a mode too many.", "zero_point_energy_to_add_eV": {"barrier": {"H": -0.032, "D": -0.022}, "reverse_barrier": {"H": -0.037, "D": -0.026}, "reaction_energy": {"H": 0.006, "D": 0.004}}}, "rates": {"about": "Estimates as (kT/h) exp(−barrier/kT), with any zero-point term above, and with no entropy or tunnelling. They are for atoms that already lie as at that end, so the supply of a reactant isn't in them. A barrier under 0.15 eV has none, nor has a path with no top between its ends, or an end that is held or that lies over a dip. The isotope ratio is from the harmonic partition functions of the modes above. An error of 0.1 eV is a factor of 18 at 125 °C, and of 6 at 400 °C.", "forward at 125 °C": {"log10_per_second": {"HSE06": 8.8, "HISS": 8.0, "r²SCAN": 8.9}, "spread_in_decades": 0.9, "rate_over_that_with_D_for_every_moving_H": 1.3}, "forward at 400 °C": {"log10_per_second": {"HSE06": 10.7, "HISS": 10.2, "r²SCAN": 10.8}, "spread_in_decades": 0.6, "rate_over_that_with_D_for_every_moving_H": 1.2}, "reverse at 125 °C": {"log10_per_second": {"HSE06": 1.4, "HISS": 1.1, "r²SCAN": 1.5}, "spread_in_decades": 0.4, "rate_over_that_with_D_for_every_moving_H": 1.3}, "reverse at 400 °C": {"log10_per_second": {"HSE06": 6.3, "HISS": 6.2, "r²SCAN": 6.4}, "spread_in_decades": 0.2, "rate_over_that_with_D_for_every_moving_H": 1.2}}, "electrons_in_HSE06": {"gap of amorphous InGa₃Zn₂O₈, eV": 2.86, "start": {"iao_charges": {"H271": 0.4, "O101": -0.71, "O216": -0.98}}, "top": {"iao_charges": {"H271": 0.37, "O101": -0.78, "O216": -0.96}}, "end": {"iao_charges": {"H271": 0.35, "O101": -0.86, "O216": -0.82}}}, "ends_in_HSE06": {"start": [{"atom": "H271", "bonds_angstrom": {"O101": 0.986}}, {"atom": "O101", "bonds_angstrom": {"H271": 0.986, "Al178": 1.946, "Al164": 2.01, "Ga11": 2.121}, "bond_angles_degrees": [89.5, 91.2, 94.6, 95.5, 118.9, 145.1]}, {"atom": "O216", "bonds_angstrom": {"Ga11": 1.824, "Al179": 1.907, "Zn47": 1.941}, "bond_angles_degrees": [97.3, 114.5, 148.1]}], "end": [{"atom": "H271", "bonds_angstrom": {"O216": 0.989}}, {"atom": "O101", "bonds_angstrom": {"Al178": 1.823, "Al164": 1.844, "Ga11": 1.9}, "bond_angles_degrees": [94.7, 123.7, 136.7]}, {"atom": "O216", "bonds_angstrom": {"H271": 0.989, "Ga11": 1.958, "Al179": 2.092, "Zn47": 2.126}, "bond_angles_degrees": [85.1, 92.1, 94.1, 101.2, 111.3, 154.5]}]}, "near_atoms_in_HSE06_angstrom": {"start": {"H271": [0.58, -0.32, 0.61], "O101": [-0.25, -0.78, 0.36], "O216": [-0.08, 1.33, -1.25], "Ga11": [0.19, -0.42, -1.68], "Al164": [-1.36, 0.56, 1.37], "Al178": [0.54, -2.56, 0.41], "O106": [1.97, -0.2, -1.3], "O215": [-0.25, 1.89, 1.58], "Al179": [1.76, 1.83, -1.11], "Zn47": [-1.94, 1.87, -1.17], "O205": [2.01, 0.56, 1.96], "O122": [2.07, -1.93, 1.02], "O240": [-2.79, 1.18, 0.57], "O264": [0.5, -3.25, -1.15], "O137": [-1.71, -0.32, 2.78], "Al183": [1.97, -1.08, 2.6], "Al154": [1.3, 2.15, 2.42], "O62": [1.4, 3.32, -0.14], "Al192": [-0.21, 3.55, 0.7], "O199": [0.54, -1.68, 3.42], "O262": [-0.3, -3.49, 1.6], "O226": [-1.87, 3.43, 0.07], "O112": [2.09, 2.15, -2.81], "O246": [-2.51, 2.37, -2.9]}, "top, those over 0.1 Å from the start": {"H271": [0.0, 0.0, 0.0], "O101": [-0.46, -0.75, 0.49], "O216": [-0.01, 1.03, -1.18], "Ga11": [0.38, -0.71, -1.91], "Al164": [-1.39, 0.56, 1.47], "Al178": [0.46, -2.37, 0.5], "O106": [2.05, -0.3, -1.35], "Zn47": [-1.84, 1.77, -1.14], "O264": [0.45, -3.04, -1.12], "O137": [-1.78, -0.27, 2.89], "O246": [-2.4, 2.33, -2.86]}, "end, those over 0.1 Å from the start": {"H271": [-0.08, 1.4, -0.2], "O101": [-0.55, -0.92, 0.2], "Ga11": [0.16, -0.55, -1.52], "Al164": [-1.33, 0.36, 1.28], "Al178": [0.42, -2.45, 0.44], "O215": [-0.2, 1.78, 1.4], "Al179": [1.9, 1.83, -1.15], "Zn47": [-2.22, 1.82, -1.16]}}, "other_routes_in_r²SCAN": ["Its top lies 0.15 eV over the given one's."], "run_times": ["r²SCAN relaxation in our DFT code (270 atoms): 85 s on 16 vCPUs (AMD EPYC).", "r²SCAN single point with a search for lower states in our DFT code, 4 runs (270 to 271 atoms): 137 to 213 s each on 16 vCPUs (AMD EPYC).", "sketches of the reaction's routes from a model of springs: 3 s on 2 vCPUs (AMD EPYC).", "searches for saddles and their ends with a learned potential, and not DFT (271 atoms): 24 s on one shared H100.", "r²SCAN single point in our DFT code, 3 runs (271 atoms): 40 to 57 s each on 16 vCPUs (AMD EPYC).", "r²SCAN relaxation of a reaction's end in our DFT code, 6 runs (271 atoms): 85 to 130 s each on 16 vCPUs (AMD EPYC).", "r²SCAN elastic band in our DFT code, 2 runs (271 atoms): 727 to 1,089 s each on 16 vCPUs (AMD EPYC).", "HSE06 relaxation in our DFT code (270 atoms): 25 s on one H200.", "HSE06 single point with a search for lower states in our DFT code (270 atoms): 588 s on 32 vCPUs (AMD EPYC).", "HSE06 relaxation of a reaction's end in our DFT code (271 atoms): 18 s on one H100.", "HSE06 relaxation of a reaction's end in our DFT code (271 atoms): 22 s on one H200.", "HSE06 elastic band in our DFT code (271 atoms): 108 s on one H100.", "HSE06 single point with a search for lower states in our DFT code, 2 runs (271 atoms): 34 to 35 s each on one H200.", "HSE06 single point with a search for lower states in our DFT code (271 atoms): 42 s on one H100.", "HISS single point with a search for lower states in our DFT code, 2 runs (271 atoms): 56 to 63 s each on one H200.", "HISS single point with a search for lower states in our DFT code (270 atoms): 559 s on 32 vCPUs (AMD EPYC).", "HISS single point with a search for lower states in our DFT code (271 atoms): 65 s on one H100.", "r²SCAN displacements of hydrogen in our DFT code, 3 runs (271 atoms): 202 to 225 s each on 16 vCPUs (AMD EPYC)."]}